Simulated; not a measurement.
{"formula": "YScNi2B2C2", "space_group": "P4mm", "property": "plasma frequency and Fermi velocity", "method": {"name": "r²SCAN", "program": "The DFT code and BoltzTraP2 26.3.1", "known_error": "In our tests on 28 metals, its plasma frequencies missed the measured ones by 13% in the median and were mostly too high, most of all in the magnets Fe and FeSn, at 1.7 and 2.6 times the measured."}, "notes": ["BoltzTraP2 interpolated the bands from 525 irreducible k-points. The sums over the Fermi surface are at 300 K, without spin–orbit coupling. The plasma frequency is Drude's, unscreened. All electrons are taken to have one mean free path λ, which isn't calculated. Correlations that make electrons heavier are left out."], "structure": {"cell": {"a": 3.484, "c": 7.492}, "sites": [["Y", "1a", 0, 0, 0], ["Sc", "1b", 0.5, 0.5, 0.317], ["Ni", "2c", 0.5, 0, 0.6598], ["B", "1a", 0, 0, 0.515], ["B", "1b", 0.5, 0.5, 0.8139], ["C", "1a", 0, 0, 0.3174], ["C", "1b", 0.5, 0.5, 0.0139]], "relaxed_in": "r²SCAN", "starting_structure": "a calculated one from the Open Quantum Materials Database"}, "values": {"plasma_frequency_eV": 3.28, "rms_fermi_velocity_1e5_m_per_s": 5.11, "resistivity_times_mean_free_path_1e-16_ohm_m2": 24.7, "lowest_plasma_frequency_eV": 3.16, "highest_plasma_frequency_eV": 3.5, "resistivity_times_mean_free_path_along_best_axis_1e-16_ohm_m2": 21.3, "resistivity_times_mean_free_path_along_worst_axis_1e-16_ohm_m2": 26.8}, "ground_state": {"method": "r²SCAN", "program": "dft", "energy_above_hull_meV_per_atom": 26, "magnetic_order": "none"}, "notes_on_the_results": {"notes": ["The plasma frequency is 3.16 eV in the ab plane and 3.50 along c, with a root mean square of 3.28. On their own k-mesh, these sums have 0.18 states per eV and atom at the Fermi level.", "The resistivity times λ is 26.8 × 10⁻¹⁶ Ω m² in the ab plane and 21.3 along c, with a harmonic mean of 24.7."]}, "run_times": {"this_property": ["r²SCAN single point with band energies, 2 runs (8 atoms, 486 k-points): 12 s (bands at 92 k-points) and 22 s (bands at 216 k-points) on 4 vCPUs (AMD EPYC).", "r²SCAN single point with band energies, 3 runs (8 atoms, 486 k-points): from 10 s to 12 s (both of those: bands at 320 k-points) on 16 vCPUs (AMD EPYC), summing to 33 s.", "BoltzTraP2, band interpolation and Boltzmann transport, 3 runs (8 atoms, 6 bands): from 6 s (92 irreducible k-points) to 7 s (525 irreducible k-points) on 4 vCPUs (AMD EPYC), summing to 19 s.", "Together these used 12 vCPU-minutes."]}}